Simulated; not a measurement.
{"material": "TaNi₂Ga on α-Ga₂O₃(0001)", "family": "contacts to zinc oxide and gallium oxide", "design": {"semiconductor": "alpha-Ga2O3", "face": "(0001)", "contact": "TaNi2Ga"}, "name": "TaNi₂Ga on α-Ga₂O₃(0001)", "semiconductor": "alpha-Ga2O3", "semiconductor_face": "(0001)", "contact": "TaNi2Ga", "contact_structure": "relaxed from COD 1522471", "contact_space_group": "Fm-3m", "spin": "none, so any magnetic order is left out", "terminating_element": null, "segregated_element": null, "method": "Periodic cells of alternating semiconductor and contact, each with two interfaces and its own orientation of the contact, which takes the strain. The learned potential PET-MAD chose each cell's endings and arrangement. Our DFT code then relaxed all but the semiconductor's middle in r²SCAN (PAW, 480 eV). A barrier joins r²SCAN's Fermi level to the bulk's HSE06 band edges through the electrostatic potential in that middle, with spin–orbit coupling in the valence edge. It and the interface energy are means of the cell's two interfaces. The interface energy is against the bulk semiconductor and the strained contact, whose strain energy is the learned potential's, at the chemical potentials given, which are in the middle of any range that is left free, and against the pure element for any added atoms. That with no reservoir has each cell at the potentials that favour it least, of those that the two crystals allow. A relaxation has settled once its forces are under 0.12 eV/Å and the next step promises under 0.03 eV, or once they are under 0.35 eV/Å and two steps have gained under 0.03 eV.", "check_against_measurements": {"summary": "This method failed its comparison with measurements on such contacts. Against published electron barriers of 28 contacts on ZnO and β-Ga₂O₃, it was 0.57 eV off (root mean square), and 0.28 eV too low on average. The difference between two contacts was 0.75 eV off, which is worse than the 0.25 eV of predicting none, as it makes barriers vary with the metal far more than measured ones do. Compounds and interface energies are unchecked. That comparison came before the search was made to favour stoichiometric faces, and a rerun of most of its cases was still worse than predicting none. The calculated gaps of ZnO and β-Ga₂O₃ are only 2.50 and 4.19 eV, against a measured 3.35 (as quoted in Allen's thesis, University of Canterbury, 2008) and 4.88 (as quoted by Mock et al., Physical Review B 96, 245205, 2017), so hole barriers are probably too low. So these values are this method's, and aren't known to be a real contact's.", "properties": {}}, "notes": ["with one cell, the barrier is that of the arrangement found, and another search could give a different one", "every interface is clean and at 0 K; the search lets the outer 3 to 4 Å of each crystal mix, which for a reactive metal can take up most or all of the contact, as that may be only 11 Å thick", "the search is short and can miss the lowest arrangement, and the barriers have no image lowering or band bending", "the k-mesh is shifted to leave out the zone's centre, so states at a band's very edge aren't sampled; a negative barrier means that the Fermi level lies in the band, and its size is rough", "VASP supplied the band edges' small steps from the k-mesh to the true extrema, and the spin–orbit shift", "in choosing the cells, any more or less O than a stoichiometric face has was priced at whichever end of the semiconductor's range of chemical potentials favours it least"], "caution": "Some of these results are doubtful; see the notes after them.", "electron_barrier_eV": 1.02, "hole_barrier_eV": 3.6, "hse06_band_gap_eV": 4.62, "interface_energy_J_per_m2": 0.64, "interface_energy_with_no_reservoir_J_per_m2": 1.67, "values_are": "means over the cells", "cells_without_a_result": 0, "barrier_standard_error_eV": 0.67, "barrier_standard_error_is": "from the difference between a cell's two interfaces", "chemical_potentials_against_the_elements_eV": {"Ga": -0.49, "O": -3.12, "Ta": -0.49, "Ni": -0.25}, "cells": [{"contact_face": "(111)", "contact_strains_percent": [3.1, 3.1], "area_angstrom2": 64.5, "formula": "Ga73Ni32O99Ta20", "electron_barrier_eV": 1.02, "hole_barrier_eV": 3.6, "interface_energy_J_per_m2": 0.64, "rough_electron_barriers_at_the_semiconductors_upper_and_lower_faces_from_the_field_in_its_middle_eV": [1.7, 0.35], "k_mesh": [4, 4, 1], "largest_force_eV_per_angstrom": 0.161, "relaxation_settled": true, "thickest_mixed_layer_angstrom": 0.4, "contact_atoms": 68, "contact_atoms_over_3.6_angstrom_from_the_semiconductors": 38, "structure_from_the_learned_potential": {"lattice_angstrom": [[0.0, 8.633, 0.0], [-7.476, -4.317, 0.0], [2.66, 2.355, 39.42]], "species": ["Ni", "Ni", "Ni", "Ni", "Ga", "Ga", "Ga", "Ga", "Ni", "Ni", "Ni", "Ni", "Ta", "Ta", "Ta", "Ta", "O", "O", "O", "O", "O", "O", "O", "O", "O", "Ga", "Ga", "Ga", "Ga", "Ga", "O", "O", "O", "O", "O", "O", "O", "O", "O", "Ga", "Ga", "Ga", "Ga", "Ga", "Ga", "O", "O", "O", "O", "O", "O", "O", "O", "O", "Ga", "Ga", "Ga", "Ga", "Ga", "Ga", "O", "O", "O", "O", "O", "O", "O", "O", "O", "Ga", "Ga", "Ga", "Ga", "Ga", "Ga", "O", "O", "O", "O", "O", "O", "O", "O", "O", "Ga", "Ga", "Ga", "Ga", "Ga", "Ga", "O", "O", "O", "O", "O", "O", "O", "O", "O", "Ga", "Ga", "Ga", "Ga", "Ga", "Ga", "O", "O", "O", "O", "O", "O", "O", "O", "O", "Ga", "Ga", "Ga", "Ga", "Ga", "Ga", "O", "O", "O", "O", "O", "O", "O", "O", "O", "Ga", "Ga", "Ga", "Ga", "Ga", "Ga", "O", "O", "O", "O", "O", "O", "O", "O", "O", "Ga", "Ga", "Ga", "Ga", "Ga", "Ga", "O", "O", "O", "O", "O", "O", "O", "O", "O", "Ga", "Ga", "Ga", "Ga", "O", "O", "O", "O", "O", "O", "Ta", "O", "O", "Ta", "O", "Ta", "Ta", "Ni", "Ni", "Ni", "Ni", "Ga", "Ga", "Ga", "Ga", "Ni", "Ni", "Ni", "Ni", "Ta", "Ta", "Ta", "Ta", "Ni", "Ni", "Ni", "Ni", "Ga", "Ga", "Ga", "Ga", "Ni", "Ni", "Ni", "Ni", "Ta", "Ta", "Ta", "Ta", "Ni", "Ni", "Ni", "Ni", "Ga", "Ga", "Ga", "Ga", "Ni", "Ni", "Ni", "Ni", "Ta", "Ta", "Ta", "Ta"], "cartesian_positions_angstrom": [[-5.399, 2.76, -15.432], [-1.602, 0.62, -14.977], [-1.856, 5.138, -14.983], [-5.525, -1.388, -14.76], [-2.989, 2.788, -14.871], [-6.608, -3.582, -14.754], [-6.822, 0.749, -14.574], [-2.997, -1.391, -14.449], [-4.249, 0.764, -14.082], [-0.618, 2.972, -13.988], [-4.224, 4.948, -13.984], [-0.168, 7.321, -13.807], [-5.258, 2.805, -12.803], [-2.202, 4.454, -12.523], [-5.446, -0.766, -12.32], [-0.61, 0.932, -12.283], [-4.662, 1.011, -12.199], [-1.478, 2.701, -12.11], [-4.098, 4.304, -11.896], [-1.434, 5.756, -11.484], [-1.628, -0.201, -11.344], [-4.072, -1.575, -11.333], [-6.455, -2.779, -11.46], [-6.794, -0.237, -11.068], [-6.101, 2.751, -11.028], [-7.402, 1.472, -10.315], [-4.877, 5.643, -10.294], [-2.471, -1.221, -9.93], [-7.399, -1.393, -9.531], [-4.968, 2.775, -9.44], [-3.307, 5.775, -9.226], [-3.21, 2.872, -9.091], [-0.735, 7.099, -9.114], [-0.76, 4.478, -8.98], [-0.847, 1.434, -9.062], [-3.307, 0.134, -9.008], [-5.674, 4.448, -8.986], [-5.648, -1.633, -8.94], [-5.965, 1.331, -8.897], [-2.504, 4.383, -8.162], [-0.025, -0.013, -8.151], [-4.896, -0.053, -8.06], [-2.464, 1.47, -7.831], [-7.457, 1.4, -7.468], [-5.033, -2.872, -7.423], [-1.739, 3.015, -6.82], [-6.684, 3.003, -6.8], [-1.51, 0.013, -6.818], [-4.19, 1.334, -6.796], [-1.74, 5.659, -6.771], [-4.006, 4.334, -6.774], [-6.49, -0.056, -6.724], [-4.207, -1.338, -6.71], [-6.749, -3.011, -6.723], [-0.061, 2.867, -5.884], [-2.459, -1.394, -5.905], [-4.948, 2.848, -5.893], [-4.989, -0.015, -5.265], [-7.469, -4.307, -5.308], [-2.498, 4.328, -5.312], [-3.239, -0.122, -4.51], [-0.769, 1.568, -4.507], [-3.466, 2.879, -4.515], [-5.729, 4.184, -4.523], [-3.248, 5.891, -4.507], [-5.971, -1.453, -4.493], [-0.764, 4.199, -4.516], [-5.745, 1.564, -4.516], [-0.961, 7.196, -4.528], [-2.492, 1.439, -3.657], [-4.984, -2.878, -3.657], [0.0, 5.755, -3.657], [0.0, 2.878, -3.064], [-2.492, -1.439, -3.064], [-4.984, 2.878, -3.064], [-6.72, 0.128, -2.24], [-1.736, 2.75, -2.24], [-6.498, -2.878, -2.24], [-1.736, 0.128, -2.24], [-4.228, -1.567, -2.24], [-1.513, 5.755, -2.24], [-4.228, 4.445, -2.24], [-6.72, 2.75, -2.24], [-4.005, 1.439, -2.24], [-4.984, 0.0, -1.417], [-7.476, -4.316, -1.417], [-2.492, 4.316, -1.417], [-2.492, 1.439, -0.823], [-4.984, 5.755, -0.823], [-7.476, 1.439, -0.823], [-0.757, 1.311, 0.0], [-5.741, -1.311, 0.0], [-0.979, 4.316, 0.0], [-3.249, 5.627, 0.0], [-0.757, 7.322, 0.0], [-3.471, 0.0, 0.0], [-5.741, 1.311, 0.0], [-3.249, 3.006, 0.0], [-5.963, 4.316, 0.0], [0.0, 2.878, 0.823], [-2.492, -1.439, 0.823], [-4.984, 2.878, 0.823], [-4.984, 0.0, 1.417], [-7.476, -4.316, 1.417], [-2.492, 4.316, 1.417], [-4.228, 1.567, 2.24], [-6.72, -0.128, 2.24], [-4.005, -1.439, 2.24], [-6.72, -2.75, 2.24], [-1.736, -0.128, 2.24], [-6.498, 2.878, 2.24], [-1.736, 5.884, 2.24], [-4.228, 4.188, 2.24], [-1.513, 2.878, 2.24], [-2.492, 1.439, 3.064], [-4.984, -2.878, 3.064], [0.0, 5.755, 3.064], [0.0, 2.878, 3.657], [-2.492, -1.439, 3.657], [-4.984, 2.878, 3.657], [-5.743, -1.564, 4.493], [-3.248, 0.136, 4.473], [-5.962, 1.438, 4.486], [-0.754, 7.058, 4.479], [-5.745, 4.448, 4.492], [-0.969, 1.443, 4.491], [-3.246, 2.757, 4.501], [-0.76, 4.437, 4.484], [-3.479, 5.751, 4.493], [-4.983, 0.001, 5.289], [-7.483, -4.321, 5.301], [-2.485, 4.322, 5.314], [-2.458, 1.431, 5.894], [-4.988, -2.85, 5.893], [-0.03, 5.734, 5.884], [-1.527, -0.012, 6.722], [-6.713, 3.004, 6.705], [-4.209, 1.319, 6.719], [-4.187, -1.304, 6.733], [-1.752, 5.625, 6.729], [-4.048, 4.302, 6.764], [-6.524, 0.019, 6.761], [-6.686, -2.995, 6.789], [-1.752, 2.978, 6.797], [-5.004, 2.853, 7.471], [-2.487, -1.438, 7.736], [-7.477, -1.435, 7.766], [-4.939, 0.011, 8.068], [-7.467, 4.314, 8.092], [-2.536, 4.291, 8.116], [-0.94, 7.238, 8.898], [-5.767, 1.599, 8.908], [-5.914, -1.319, 8.95], [-3.244, 5.807, 8.956], [-0.674, 1.48, 9.003], [-3.321, -0.066, 9.063], [-0.892, 4.146, 9.029], [-3.507, 2.848, 9.122], [-5.78, 4.179, 9.156], [-0.103, 5.711, 9.354], [-4.984, -2.792, 9.413], [-2.368, 1.422, 9.576], [-5.031, 2.667, 10.346], [-7.191, 1.795, 11.157], [-4.845, -2.205, 11.307], [-2.242, 1.946, 11.443], [-4.697, 1.026, 11.377], [-4.805, 3.854, 11.751], [-2.286, -0.868, 11.651], [-4.092, -0.561, 11.946], [-1.852, 4.877, 12.171], [-7.129, -1.862, 12.368], [-0.917, 6.68, 12.414], [-7.317, 4.046, 12.568], [-5.771, 5.183, 12.623], [-1.428, 3.059, 12.632], [-6.56, -1.241, 14.166], [-2.679, 5.235, 14.019], [-2.845, 1.144, 14.041], [-6.732, 3.24, 14.261], [-4.146, 3.134, 14.804], [-4.011, -1.197, 14.57], [-0.215, 5.264, 14.796], [-0.329, 0.999, 15.1], [-5.291, 5.28, 15.129], [-1.634, 3.114, 15.227], [-1.572, 7.378, 15.552], [-5.242, 0.91, 15.519], [-6.49, 3.128, 16.604], [-2.831, 5.272, 16.395], [-6.507, -1.17, 16.549], [-2.793, 0.98, 16.404], [-4.002, -1.165, 17.001], [-0.285, 0.96, 17.569], [-3.913, 3.128, 17.38], [-0.34, 5.358, 17.176], [-5.288, 5.265, 18.027], [-1.605, 7.454, 18.052], [-5.281, 0.985, 18.051], [-1.503, 3.156, 17.943], [-6.738, 3.3, 19.16], [-2.918, 5.091, 19.032], [-6.681, -1.398, 19.161], [-2.786, 1.197, 18.957], [-0.333, 5.218, 19.627], [-4.248, 3.064, 19.877], [-0.48, 0.933, 20.079], [-4.088, -1.24, 19.546], [-5.35, 5.39, 20.583], [-1.695, 7.15, 20.496], [-5.428, 0.64, 20.502], [-1.717, 3.196, 20.438], [-6.57, 3.024, 21.604], [-2.901, 5.206, 21.502], [-6.595, -1.244, 21.652], [-2.951, 0.874, 21.465], [-0.423, 5.267, 22.139], [-4.002, 3.05, 22.383], [-0.121, 0.837, 22.509], [-4.124, -1.244, 22.13], [-1.54, 2.917, 22.989], [-5.302, 0.944, 23.055], [-1.586, 7.483, 23.044], [-5.249, 5.204, 23.204]]}, "structure_relaxed_in_r2scan": {"lattice_angstrom": [[0.0, 8.633, 0.0], [-7.476, -4.317, 0.0], [2.718, 2.298, 39.225]], "species": ["Ni", "Ni", "Ni", "Ni", "Ga", "Ga", "Ga", "Ga", "Ni", "Ni", "Ni", "Ni", "Ta", "Ta", "Ta", "Ta", "O", "O", "O", "O", "O", "O", "O", "O", "O", "Ga", "Ga", "Ga", "Ga", "Ga", "O", "O", "O", "O", "O", "O", "O", "O", "O", "Ga", "Ga", "Ga", "Ga", "Ga", "Ga", "O", "O", "O", "O", "O", "O", "O", "O", "O", "Ga", "Ga", "Ga", "Ga", "Ga", "Ga", "O", "O", "O", "O", "O", "O", "O", "O", "O", "Ga", "Ga", "Ga", "Ga", "Ga", "Ga", "O", "O", "O", "O", "O", "O", "O", "O", "O", "Ga", "Ga", "Ga", "Ga", "Ga", "Ga", "O", "O", "O", "O", "O", "O", "O", "O", "O", "Ga", "Ga", "Ga", "Ga", "Ga", "Ga", "O", "O", "O", "O", "O", "O", "O", "O", "O", "Ga", "Ga", "Ga", "Ga", "Ga", "Ga", "O", "O", "O", "O", "O", "O", "O", "O", "O", "Ga", "Ga", "Ga", "Ga", "Ga", "Ga", "O", "O", "O", "O", "O", "O", "O", "O", "O", "Ga", "Ga", "Ga", "Ga", "Ga", "Ga", "O", "O", "O", "O", "O", "O", "O", "O", "O", "Ga", "Ga", "Ga", "Ga", "O", "O", "O", "O", "O", "O", "Ta", "O", "O", "Ta", "O", "Ta", "Ta", "Ni", "Ni", "Ni", "Ni", "Ga", "Ga", "Ga", "Ga", "Ni", "Ni", "Ni", "Ni", "Ta", "Ta", "Ta", "Ta", "Ni", "Ni", "Ni", "Ni", "Ga", "Ga", "Ga", "Ga", "Ni", "Ni", "Ni", "Ni", "Ta", "Ta", "Ta", "Ta", "Ni", "Ni", "Ni", "Ni", "Ga", "Ga", "Ga", "Ga", "Ni", "Ni", "Ni", "Ni", "Ta", "Ta", "Ta", "Ta"], "cartesian_positions_angstrom": [[-5.428, 2.921, -15.387], [-1.51, 0.764, -14.848], [-1.788, 5.154, -14.771], [-5.407, -1.294, -14.715], [-2.957, 2.865, -14.707], [-6.544, -3.436, -14.644], [-6.755, 0.853, -14.59], [-2.892, -1.297, -14.502], [-4.162, 0.825, -14.008], [-0.529, 3.077, -13.85], [-4.19, 5.035, -13.871], [-0.044, 7.475, -13.758], [-5.225, 2.885, -12.769], [-2.224, 4.476, -12.381], [-5.428, -0.688, -12.286], [-0.648, 0.929, -12.243], [-4.654, 1.069, -12.131], [-1.471, 2.756, -11.969], [-4.134, 4.355, -11.72], [-1.562, 5.834, -11.297], [-1.702, -0.148, -11.284], [-4.102, -1.548, -11.269], [-6.546, -2.685, -11.313], [-6.83, -0.142, -11.074], [-6.136, 2.794, -10.982], [-7.415, 1.517, -10.287], [-4.907, 5.641, -10.284], [-2.498, -1.255, -9.93], [-7.414, -1.409, -9.634], [-4.986, 2.796, -9.453], [-3.386, 5.788, -9.097], [-3.24, 2.866, -9.034], [-0.753, 7.105, -9.044], [-0.759, 4.459, -8.952], [-0.862, 1.462, -8.992], [-3.309, 0.102, -8.954], [-5.701, 4.458, -8.941], [-5.693, -1.607, -8.912], [-5.973, 1.36, -8.854], [-2.494, 4.369, -8.141], [-0.035, 0.008, -8.13], [-4.926, -0.053, -8.058], [-2.476, 1.461, -7.822], [-7.469, 1.408, -7.47], [-5.013, -2.872, -7.463], [-1.754, 3.01, -6.77], [-6.696, 3.004, -6.757], [-1.512, 0.023, -6.771], [-4.202, 1.323, -6.757], [-1.744, 5.654, -6.736], [-4.004, 4.338, -6.728], [-6.502, -0.034, -6.681], [-4.22, -1.337, -6.687], [-6.725, -3.016, -6.687], [-0.054, 2.862, -5.891], [-2.47, -1.394, -5.904], [-4.954, 2.854, -5.892], [-4.988, -0.015, -5.274], [-7.47, -4.311, -5.306], [-2.498, 4.32, -5.307], [-3.242, -0.124, -4.485], [-0.764, 1.567, -4.485], [-3.472, 2.878, -4.489], [-5.735, 4.183, -4.492], [-3.239, 5.884, -4.481], [-5.972, -1.444, -4.464], [-0.764, 4.194, -4.493], [-5.74, 1.56, -4.49], [-0.971, 7.196, -4.504], [-2.492, 1.439, -3.657], [-4.984, -2.878, -3.657], [0.0, 5.755, -3.657], [0.0, 2.878, -3.064], [-2.492, -1.439, -3.064], [-4.984, 2.878, -3.064], [-6.72, 0.128, -2.24], [-1.736, 2.75, -2.24], [-6.498, -2.878, -2.24], [-1.736, 0.128, -2.24], [-4.228, -1.567, -2.24], [-1.513, 5.755, -2.24], [-4.228, 4.445, -2.24], [-6.72, 2.75, -2.24], [-4.005, 1.439, -2.24], [-4.984, 0.0, -1.417], [-7.476, -4.316, -1.417], [-2.492, 4.316, -1.417], [-2.492, 1.439, -0.823], [-4.984, 5.755, -0.823], [-7.476, 1.439, -0.823], [-0.757, 1.311, 0.0], [-5.741, -1.311, 0.0], [-0.979, 4.316, 0.0], [-3.249, 5.627, 0.0], [-0.757, 7.322, 0.0], [-3.471, 0.0, 0.0], [-5.741, 1.311, 0.0], [-3.249, 3.006, 0.0], [-5.963, 4.316, 0.0], [0.0, 2.878, 0.823], [-2.492, -1.439, 0.823], [-4.984, 2.878, 0.823], [-4.984, 0.0, 1.417], [-7.476, -4.316, 1.417], [-2.492, 4.316, 1.417], [-4.228, 1.567, 2.24], [-6.72, -0.128, 2.24], [-4.005, -1.439, 2.24], [-6.72, -2.75, 2.24], [-1.736, -0.128, 2.24], [-6.498, 2.878, 2.24], [-1.736, 5.884, 2.24], [-4.228, 4.188, 2.24], [-1.513, 2.878, 2.24], [-2.492, 1.439, 3.064], [-4.984, -2.878, 3.064], [0.0, 5.755, 3.064], [0.0, 2.878, 3.657], [-2.492, -1.439, 3.657], [-4.984, 2.878, 3.657], [-5.742, -1.564, 4.472], [-3.252, 0.136, 4.456], [-5.963, 1.433, 4.467], [-0.752, 7.066, 4.46], [-5.745, 4.449, 4.476], [-0.977, 1.443, 4.474], [-3.245, 2.756, 4.484], [-0.761, 4.435, 4.468], [-3.48, 5.747, 4.474], [-4.986, -0.002, 5.286], [-7.484, -4.315, 5.303], [-2.484, 4.322, 5.314], [-2.467, 1.426, 5.895], [-4.99, -2.856, 5.891], [-0.031, 5.738, 5.885], [-1.528, -0.022, 6.69], [-6.712, 3.008, 6.684], [-4.224, 1.324, 6.689], [-4.193, -1.307, 6.704], [-1.756, 5.616, 6.7], [-4.049, 4.293, 6.74], [-6.53, 0.008, 6.728], [-6.695, -3.0, 6.764], [-1.758, 2.979, 6.776], [-5.008, 2.854, 7.486], [-2.49, -1.443, 7.715], [-7.488, -1.443, 7.756], [-4.954, 0.009, 8.049], [-7.475, 4.314, 8.087], [-2.544, 4.266, 8.115], [-0.94, 7.222, 8.858], [-5.78, 1.588, 8.87], [-5.919, -1.346, 8.904], [-3.244, 5.798, 8.906], [-0.711, 1.476, 8.972], [-3.321, -0.069, 8.994], [-0.891, 4.146, 9.009], [-3.531, 2.83, 9.104], [-5.786, 4.182, 9.12], [-0.107, 5.709, 9.368], [-4.97, -2.796, 9.399], [-2.396, 1.402, 9.608], [-5.098, 2.642, 10.365], [-7.108, 1.896, 11.114], [-4.76, -2.198, 11.247], [-2.227, 1.898, 11.477], [-4.68, 0.983, 11.308], [-4.759, 3.853, 11.713], [-2.267, -0.86, 11.507], [-4.049, -0.563, 11.965], [-1.765, 4.925, 12.015], [-7.053, -1.756, 12.198], [-0.923, 6.743, 12.37], [-7.32, 4.136, 12.414], [-5.764, 5.211, 12.52], [-1.349, 3.124, 12.529], [-6.482, -1.24, 14.022], [-2.549, 5.283, 13.904], [-2.714, 1.091, 13.905], [-6.683, 3.235, 14.108], [-4.026, 3.143, 14.632], [-3.982, -1.212, 14.573], [-0.123, 5.247, 14.756], [-0.283, 0.996, 14.93], [-5.257, 5.226, 14.97], [-1.549, 3.113, 15.057], [-1.53, 7.381, 15.307], [-5.148, 1.006, 15.522], [-6.455, 3.112, 16.419], [-2.743, 5.277, 16.266], [-6.424, -1.178, 16.394], [-2.704, 0.961, 16.267], [-3.941, -1.176, 17.003], [-0.151, 0.974, 17.354], [-3.957, 3.075, 17.152], [-0.291, 5.288, 17.174], [-5.178, 5.288, 17.915], [-1.509, 7.461, 17.921], [-5.216, 0.961, 17.984], [-1.488, 3.122, 17.852], [-6.566, 3.252, 18.966], [-2.706, 5.214, 18.874], [-6.576, -1.198, 18.983], [-2.714, 1.054, 18.889], [-0.25, 5.308, 19.646], [-4.038, 3.122, 19.663], [-0.289, 1.004, 19.79], [-3.994, -1.212, 19.569], [-5.235, 5.307, 20.456], [-1.57, 7.412, 20.411], [-5.245, 0.824, 20.427], [-1.578, 3.21, 20.335], [-6.446, 3.095, 21.436], [-2.765, 5.294, 21.34], [-6.459, -1.209, 21.468], [-2.768, 0.936, 21.406], [-0.222, 5.291, 22.127], [-3.952, 3.122, 22.178], [-0.191, 0.877, 22.247], [-3.994, -1.188, 22.118], [-1.462, 3.043, 22.889], [-5.212, 0.987, 23.016], [-1.446, 7.45, 22.988], [-5.247, 5.263, 23.069]]}}], "notes_on_the_results": {"notes": ["in cell 1 one or more of the contact's atoms have at least four O neighbours, as in their oxide, which the mixed layer's thickness can miss; the barrier is that of this reacted interface", "the search could add or remove atoms at the chemical potentials given, as if from a reservoir, and the interface energy includes what that gained; had the two crystals been their only source, with pure elements left over, the same cells would give 1.67 J/m², or less if those elements reacted in turn"]}, "run_times": ["structure search with the learned potential PET-MAD (224 atoms): 911 s on 16 vCPUs (AMD EPYC).", "r²SCAN relaxation in our DFT code (224 atoms): 2,107 s on 16 vCPUs (Intel Xeon).", "r²SCAN single point in our DFT code (224 atoms): 1,494 s on 60 vCPUs (Intel Xeon)."]}